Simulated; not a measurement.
{"formula": "WMoSe2S2", "space_group": "P-6m2", "property": "point defect", "of": {"defect": "F on Se's site"}, "method": {"name": "r²SCAN+rVV10 supercell at one k-point, searched from several starting structures in PBEsol, corrected for its size, and set against HSE06's band edges", "program": "VASP 6.6.1, with our DFT code for the band edges and the permittivity, and pydefect 0.10.1 for the correction"}, "notes": ["Charges from +1 to −1 were calculated, in a supercell of 54 atoms whose images lie 9.7 Å apart. There, at one mean-value k-point, away from Γ, VASP relaxed eleven defect structures with PBEsol, and then, with r²SCAN+rVV10, the best at each charge that the defect held. A relaxation stops, often at its first step in the second functional, once it is predicted to gain under 4 meV more in the first or 8 meV in the second, and that gain is counted. One that runs out of steps may have up to 50 meV left. The size correction (after Kumagai and Oba) uses a static permittivity of 6.1 to 14.9 by axis.", "F₂ is taken as no richer than at 1000 K and 1 bar, and all else is at 0 K."], "caution": "Some of these results are doubtful; see the notes after them.", "structure": {"cell": {"a": 3.232, "c": 12.814}, "sites": [["W", "1a", 0, 0, 0], ["Mo", "1d", "1/3", "2/3", 0.5], ["Se", "2g", 0, 0, 0.3687], ["S", "2h", "1/3", "2/3", 0.1204]], "relaxed_in": "r²SCAN+rVV10", "starting_structure": "a calculated one from the Alexandria database"}, "values": {"host_band_gap_eV": 1.25, "stable_charges": [1, 0], "transition_levels": [{"charges": "+1/0", "above_valence_band_eV": 0.88, "below_conduction_band_eV": 0.37}], "formation_energy_with_fermi_level_at_valence_band_top_eV": {"+1": 0.53, "0": 1.41, "-1": 3.2}, "formation_energy_with_fermi_level_in_mid_gap_eV": 1.15, "growth_for_these_energies": {"favours_the_defect": "most", "chemical_potentials_from_elements_at_0_K_eV": {"F": -3.39, "Se": -1.01}, "in_equilibrium_with": ["the phases into which the crystal would decompose, in its place", "elemental W", "solid WS₂ from the Materials Project", "solid MoSe₂ from the Materials Project", "solid MoF₃ from the Materials Project", "solid Mo₃Se₄S₂ from our own calculations"]}, "unpaired_electrons": {"+1": 0, "0": 1}, "capture_of_a_carrier": {"charge_before": 0, "captures": "hole", "zero_phonon_line_eV": 0.88, "relaxation_energy_eV": 0.35, "mean_phonon_energy_meV": 24, "huang_rhys_factor": 14.7, "classical_barrier_to_nonradiative_capture_eV": 0.2, "emission_peak_if_radiative_eV": 0.53, "emission_width_at_300_K_eV": 0.33}}, "ground_state": {"method": "r²SCAN+rVV10", "program": "our DFT code", "energy_above_hull_meV_per_atom": 13, "magnetic_order": "none"}, "notes_on_the_results": {"notes": ["Aligned by the mean electrostatic potential, HSE06's valence-band top lies 0.23 eV below r²SCAN+rVV10's, and its conduction-band bottom 0.10 eV above r²SCAN+rVV10's, whose gap is 0.93 eV with the supercell's settings. These values leave out spin–orbit coupling, which narrows the ground state's gap by 0.04 eV. Unless it is said below, a deep level stays put while those edges move, so its depth changes by that edge's shift.", "At a charge of +1, it has 3 Mo at 2.20 Å, where Se had 3 Mo at 2.51 Å, and lies 0.5 Å off the site. At a charge of 0, with one unpaired electron and 72% of the atoms' spin on one Mo, it has 3 Mo at 2.15 to 2.63 Å, where Se had 3 Mo at 2.51 Å, and lies 0.4 Å off the site.", "These energies put the crystal 13 meV per atom above its competing phases of other formulas, which is within the functional's error, so it is taken as level with them, which narrows the chemical potentials' range or fixes them.", "At a charge of 0 the defect can capture a hole from the valence-band top, which frees 0.88 eV. The atoms then move, by 2.4 amu^½ Å in mass-weighted distance, and give 0.35 eV to phonons, so the emission peaks at 0.53 eV. By the forces that set off that motion, the phonons' mean energy is 24 meV, and so the Huang–Rhys factor is 15. That makes the band 0.22 eV wide at half its height in the cold, and 0.33 eV at 300 K. The two states' parabolas cross 0.20 eV up, which is the classical barrier to capture without light. Any error in HSE06's gap passes into these energies. Stiff modes rule the phonons' mean energy, so the Huang–Rhys factor is a lower bound. In our tests in GaN, this method's emission peaks were 0.15 to 0.9 eV too low.", "At a charge of −1 the extra electrons spread widely from each of the search's usual starting structures that settled in PBEsol, whose conduction band lies too low. So four distorted starting structures were relaxed again at a k-point where that band lies 0.16 eV higher. None gave a settled structure with those electrons localised in the gap. A DX centre isn't ruled out.", "At a charge of −1, where it isn't stable, the last carriers may be the band's own, which only so small a cell holds near the defect. Only the nearest neighbours are listed, so longer bonds may be left out.", "The remaining notes are on the crystal's structure and ground state.", "At its size, the gap in r²SCAN+rVV10 is typically 20 to 40% too narrow, by our tests, and can be under half the real one."], "on_the_method": {"known_error": "Twenty donors' levels were 0.15 eV from measured ones on average, but the seven deeper than 0.1 eV were 0.4 off and the worst 1.4; formation energies were 0.5 eV off for Schottky and Frenkel pairs, nearly all in halides, and a like calculation of neutral oxygen vacancies was 0.8 eV off."}}, "run_times": {"this_property": ["Our DFT code, r²SCAN single point, 2 runs (6 atoms): 3 s (98 k-points) and 6 s (432 k-points) on 4 vCPUs (AMD EPYC).", "Our DFT code, r²SCAN single point with band energies, 3 runs (6 atoms): from 6 s (300 k-points, bands at 12 k-points) to 20 s (300 k-points, bands at 124 k-points) on 4 vCPUs, summing to 35 s.", "Our DFT code, HSE06 single point with band energies (6 atoms, 243 k-points, bands at 2 k-points): 54 s on 16 vCPUs (Intel Xeon).", "Our DFT code, HSE06 single point (6 atoms, 243 k-points): 59 s on 16 vCPUs (AMD EPYC).", "Our DFT code, r²SCAN DFPT Γ-point phonons, permittivity and Born charges with their ground state (6 atoms, 300 k-points, further k-points of its own for the field's response): 19 s on 16 vCPUs (AMD EPYC).", "pydefect, finite-size charge corrections, 12 runs: 2 to 3 s each on 4 vCPUs, summing to 31 s.", "Its runs, timed or not, include those on the perfect crystal, and any on an element, but not those behind its hull of competing phases."]}}